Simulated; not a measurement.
{"formula": "C16H16Ag2F6N2O6S4", "space_group": "P-1", "property": "effective masses", "method": {"name": "r²SCAN+rVV10 without spin–orbit coupling or phonons, as the bare bands' conductivity masses, averaged over each edge's carriers at 300 K", "program": "The DFT code and BoltzTraP2 26.3.1"}, "notes": ["A carrier's mass is the harmonic mean over directions.", "The distance to the next band is the least at one k-point, among the states within 0.1 eV of the edge.", "A density-of-states mass gives the effective density of states at 300 K, and can lie under the conductivity mass where a band isn't parabolic.", "Values are capped at 50 mₑ. A heavier mass is only rough, and the interpolation's noise can make it far too light.", "Coordinates of k are in the reciprocal axes of the conventional cell.", "The remaining notes are on the crystal's structure and ground state.", "r²SCAN+rVV10 puts Cu's and Ag's filled d levels too high, so such a compound's gap is typically 0.6 to 1.1 eV too narrow, and can close."], "caution": "Some of these results are doubtful; see the notes after them.", "values": {"electron_mass_mₑ": 4.1, "electron_masses_by_direction_mₑ": {"along a": 1.4, "at 10° from the normal to the ab plane": 40, "at 16° from the normal to the ac plane": "over 50"}, "electron_mass_within_layers_mₑ": 2.8, "electron_density_of_states_mass_mₑ": 6.4, "effective_density_of_conduction_states_at_300_K_per_cm3": 4.1e+20, "conduction_bottom_at": "zone-boundary point k = (0.5, −0.5, 0)", "distance_to_the_next_conduction_band_eV": 0.01, "hole_mass_mₑ": 8.3, "hole_masses_by_direction_mₑ": {"at 9° from a": 4.9, "at 8° from b": 7.4, "at 4° from the normal to the ab plane": 42}, "hole_mass_within_layers_mₑ": 5.9, "hole_density_of_states_mass_mₑ": 6.2, "effective_density_of_valence_states_at_300_K_per_cm3": 3.9e+20, "valence_top_at": "zone-boundary point k = (0.5, −0.5, 0)", "distance_to_the_next_valence_band_eV": 0.57}, "structure": {"cell": {"a": 5.611, "b": 9.755, "c": 10.908, "alpha": 93.4, "beta": 96.98, "gamma": 105.44}, "sites": [["Ag", "2i", 0.1016, 0.4287, 0.4133], ["C", "2i", 0.0057, 0.0789, 0.5104], ["C", "2i", 0.0368, 0.2656, 0.9244], ["C", "2i", 0.1167, 0.3442, 0.7263], ["C", "2i", 0.1398, 0.6582, 0.0765], ["C", "2i", 0.1687, 0.2672, 0.8248], ["C", "2i", 0.1754, 0.5819, 0.1767], ["C", "2i", 0.2689, 0.1663, 0.5629], ["C", "2i", 0.4623, 0.0896, 0.1839], ["O", "2i", 0.2115, 0.2551, 0.2669], ["O", "2i", 0.3575, 0.7096, 0.6359], ["O", "2i", 0.4433, 0.6386, 0.8455], ["N", "2i", 0.0517, 0.5813, 0.2748], ["H", "2i", 0.0735, 0.2073, 1.0026], ["H", "2i", 0.052, 0.8816, 0.577], ["H", "2i", 0.1241, 0.9075, 0.4257], ["H", "2i", 0.2449, 0.6549, 0], ["H", "2i", 0.3114, 0.2113, 0.8247], ["H", "2i", 0.3064, 0.5177, 0.1794], ["H", "2i", 0.3408, 0.1263, 0.6468], ["H", "2i", 0.3998, 0.1686, 0.4963], ["S", "2i", 0.294, 0.3545, 0.6004], ["S", "2i", 0.4701, 0.2702, 0.2489], ["F", "2i", 0.3082, 0.9187, 0.8288], ["F", "2i", 0.3206, 0.0552, 0.0727], ["F", "2i", 0.3668, -0.0083, 0.2594]], "relaxed_in": "r²SCAN+rVV10", "starting_structure": "a measured one from the Crystallography Open Database"}, "ground_state": {"method": "r²SCAN+rVV10", "program": "dft", "energy_above_hull_meV_per_atom": 287, "magnetic_order": "none"}, "notes_on_the_results": {"notes": ["Electrons, whose edge lies at the zone-boundary point k = (0.5, −0.5, 0): 1.42 mₑ along a, 40.5 at 10° from the normal to the ab plane and 220 at 16° from the normal to the ac plane, with a harmonic mean of 4.08. Within the layers the mass runs from 1.42 mₑ along a to 200 at 5° from the normal to the ac plane, with a harmonic mean of 2.81, or 2.76 with the heavier counted as 50. Their density-of-states mass, with all bands and valleys, is 6.42 mₑ. At the edge's own wavevector, the next band lies 0.06 eV higher. Among the states within 0.1 eV of the edge, that vertical distance falls to about 0.01 eV.", "The remaining notes are on the crystal's structure and ground state.", "Its volume ends 6% smaller than in the measured structure from which it began. The calculation leaves out thermal and zero-point expansion."], "on_the_method": {"known_error": "We have no test on bands as narrow as its electrons' and holes', whose masses depend strongly on the functional, and whose real carriers often hop as small polarons."}}, "run_times": {"this_property": ["r²SCAN+rVV10 single point with band energies, 5 runs (52 atoms, 16 k-points): from 24 s (bands at 58 k-points) to 60 s (bands at 320 k-points) on 16 vCPUs (AMD EPYC), summing to 3.9 min.", "BoltzTraP2, band interpolation and Boltzmann transport (52 atoms, 5 bands, 572 irreducible k-points): 4 s on 4 vCPUs (Intel Xeon).", "Together these used 63 vCPU-minutes."]}}